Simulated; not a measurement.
{"formula": "DyRe2", "space_group": "P6_3/mmc", "property": "orbital make-up of the electronic states", "method": {"name": "r²SCAN, with Löwdin's projections of the states", "program": "our DFT code", "known_error": "In our tests on 61 crystals, our DFT code and VASP agreed within 0.05 eV on a centre and 1 point on a share nine times in ten, but another choice of orbitals often changes a share by 10 to 60% of itself, and typically moves a centre by 0.1 eV, or by 0.3 for an early metal's d and 0.7 for a metal's p."}, "notes": ["Our DFT code projects the states on free atoms' orbitals, made orthogonal by Löwdin's method, and our own script averages over energy, so counts and shares are approximate.", "A shell's centre is the mean energy of the middle 80% of its filled states, over all its element's atoms, and its marks are the means around their 10% and 90% points. Its count includes its share of the bonds, so a formally empty shell has one too.", "Energies are from the Fermi level, and states are counted down to −12 eV, or −17 for Dy 5d. A shell may have gaps between its marks, so its centre is a mean and needn't be a level. Weight in a distant band can pull a mark far out, and the centre too.", "Densities of states are of both spins, and are converged to about 5%, except beside narrow peaks and in dips. Those at the Fermi level are averaged over about 0.1 eV, so beside a steep edge they take in its tail.", "The rest of the states lies in shells that aren't named, such as most elements' outer s, or in no orbital, as between the atoms. Most metals' empty p shells aren't projected on, so their neighbours' counts and shares take in part of that weight.", "The d shell of Dy is wide enough to take in part of the neighbours' states, so its weight in the filled states and at the Fermi level can be too high.", "These states are calculated without spin–orbit coupling, which would split Re 5d.", "The remaining notes are on the crystal's structure and ground state.", "Dy is calculated as trivalent, with its 4f electrons held in the core, so their moment and levels are left out. Its PAW file is pslibrary's, regenerated with an added f projector that was set by agreement with VASP.", "The ground state's values with spin–orbit coupling are our DFT code's without it, plus the changes that VASP finds in r²SCAN, since our DFT code can't add it with our PAW files that hold 4f electrons in the core."], "structure": {"cell": {"a": 5.394, "c": 8.793}, "sites": [["Dy", "4f", "1/3", "2/3", 0.0617], ["Re", "2a", 0, 0, 0], ["Re", "6h", 0.8293, 0.6586, 0.25]], "relaxed_in": "r²SCAN", "starting_structure": "a calculated one from the Materials Project"}, "values": {"filled_shells": {"Dy 5d": {"electrons_per_atom": 2.3, "centre_eV": -2.38, "lower_mark_eV": -4.9, "upper_mark_eV": -0.6}, "Re 5d": {"electrons_per_atom": 5.9, "centre_eV": -2.76, "lower_mark_eV": -4.8, "upper_mark_eV": -0.9}}, "states_at_the_fermi_level_per_eV_per_atom": 0.72, "mean_states_per_eV_per_atom_in_ranges_from_the_fermi_level": {"−1.5 to 0 eV": 0.82, "−0.3 to 0 eV": 0.47, "0 to 0.3 eV": 0.87, "0 to 1.5 eV": 0.86}, "shares_at_the_fermi_level_percent": {"Re 5d": 72, "Dy 5d": 17, "the rest": 11}, "states_at_the_fermi_level_per_eV_per_atom_of_its_element": {"Dy 5d": 0.36, "Re 5d": 0.77}}, "ground_state": {"method": "r²SCAN", "program": "our DFT code", "energy_above_hull_meV_per_atom": 0, "magnetic_order_without_4f_moments": "none"}, "notes_on_the_results": {"notes": ["Within 1.5 eV of the Fermi level the density of states, per eV and atom and averaged over about 0.1 eV, is highest (1.10) at −1.40 eV. Within 1.5 eV of the Fermi level it is lowest (0.40) at −0.25 eV."]}, "run_times": {"this_property": ["Our DFT code, r²SCAN single point with density of states (12 atoms, 256 k-points, 1,568-point k-mesh for the density of states): 26 s on 16 vCPUs (AMD EPYC)."]}}